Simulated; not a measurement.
{"formula": "Pt2B", "space_group": "Fddd", "property": "electric field gradients and quadrupole couplings", "method": {"name": "r²SCAN", "program": "dft", "known_error": "These runs use's own PAW data, which differ from the ground state's."}, "notes": ["The gradients are for atoms at rest. Vzz is the tensor's principal value of largest size. A coupling is the size of eQVzz/h, for the isotope's tabulated quadrupole moment Q (Stone, IAEA, INDC(NDS)-0833, 2021).", "Spin–orbit coupling is left out, which can move the gradients at and beside Pt. In our tests it moved some heavy elements' by next to nothing, and Bi's in Bi₂Se₃ by over half.", "We haven't compared a gradient at Pt with measurement, so the known error doesn't cover it."], "caution": "Some of these results are doubtful; see the notes after them.", "values": {"sites": {"Pt": {"Vzz_1e21_V_per_m2": 5.1, "asymmetry": 0.95, "Vzz_axis": "at 45° to its shortest bond (to B)"}, "B": {"Vzz_1e21_V_per_m2": -0.26, "asymmetry": 0.43, "isotope": "11B", "quadrupole_coupling_size_MHz": 0.255, "highest_NQR_line_MHz": 0.131}}}, "structure": {"origin_choice": 2, "cell": {"a": 6.693, "b": 8.708, "c": 10.797}, "sites": [["Pt", "32h", 0.0832, 0.3449, 0.0002], ["B", "16g", 0.125, 0.125, 0.3414]], "relaxed_in": "r²SCAN", "starting_structure": "a calculated one from the Alexandria database"}, "ground_state": {"method": "r²SCAN", "program": "dft", "energy_above_hull_meV_per_atom": 16, "magnetic_order": "none"}, "notes_on_the_results": {"notes": ["By Löwdin's projections in the DFT code, Pt's d orbitals hold 8.84 electrons, and dxy + dx²−y² − (dxz + dyz)/2 − dz² is +0.07, with z along the axis of Vzz. These counts move charge from anions to cations, so they compare only between sites with like neighbours, and to about 0.03 electron. A positive imbalance makes Vzz more positive, but uneven p orbitals, which aren't counted, often outweigh it.", "The gradient at Pt is what is left of large parts that cancel.", "At B, a coarser mesh of k-points may change the gradient by up to a quarter, or by 0.04 × 10²¹ V/m² where it is small.", "Where the asymmetry is near 1, Vzz's sign and axis say little.", "The remaining notes are on the crystal's structure and ground state.", "The crystal lies 16 meV per atom above another structure of this formula, one built by analogy with a form of Pd₂B, in space group Pnnm."]}, "run_times": {"this_property": ["r²SCAN single point with electric field gradients (12 atoms, 1,215 k-points): 53 s on 4 vCPUs (Intel Xeon).", "r²SCAN single point with electric field gradients on a coarser k-mesh as a check (12 atoms, 576 k-points): 66 s on 4 vCPUs (Intel Xeon).", "r²SCAN single point (12 atoms, 576 k-points): 24 s on 4 vCPUs (AMD EPYC).", "Together these used 9.5 vCPU-minutes."]}}